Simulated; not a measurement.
{"formula": "Cs2Th(SH)2S2", "space_group": "P-1", "property": "effective masses", "method": {"name": "r²SCAN+rVV10 without spin–orbit coupling or phonons, as the bare bands' conductivity masses, averaged over each edge's carriers at 300 K", "program": "The DFT code and BoltzTraP2 26.3.1", "known_error": "We have no test on the bands of thorium, whose masses depend strongly on the functional."}, "notes": ["A carrier's mass is the harmonic mean over directions.", "The distance to the next band is the least at one k-point, among the states within 0.1 eV of the edge.", "Values are capped at 50 mₑ. A heavier mass is only rough, and the interpolation's noise can make it far too light.", "In reality an actinide's 5f bands are much changed by spin–orbit coupling and by correlation, which are left out, so the figures for any edge that is made of them are only a rough guide.", "Coordinates of k are in the reciprocal axes of the conventional cell.", "The remaining notes are on the crystal's structure and ground state.", "The gap in r²SCAN+rVV10 is typically 20 to 30% too narrow, by our tests."], "structure": {"cell": {"a": 4.118, "b": 7.56, "c": 9.081, "alpha": 112.73, "beta": 102.71, "gamma": 91.06}, "sites": [["Cs", "2i", 0.1449, 0.6307, 0.2798], ["Th", "1a", 0, 0, 0], ["H", "2i", 0.1453, 0.8905, 0.6543], ["S", "2i", 0.174, 0.167, 0.3554], ["S", "2i", 0.4963, 0.757, -0.0006]], "relaxed_in": "r²SCAN+rVV10", "starting_structure": "a calculated one from the Alexandria database"}, "values": {"electron_mass_mₑ": 0.9, "electron_masses_by_direction_mₑ": {"at 3° from b": 0.56, "at 2° from a": 0.68, "normal to the ab plane": 16}, "electron_density_of_states_mass_mₑ": 1.4, "effective_density_of_conduction_states_at_300_K_per_cm3": 4e+19, "conduction_bottom_at": "zone-boundary point k = (0, 0, 0.5)", "distance_to_the_next_conduction_band_eV": 0.63, "hole_mass_mₑ": 1.1, "hole_masses_by_direction_mₑ": {"along b": 0.66, "along a": 0.85, "normal to the ab plane": "over 50"}, "hole_density_of_states_mass_mₑ": 3.8, "effective_density_of_valence_states_at_300_K_per_cm3": 1.8e+20, "valence_top_at": "near k = (0.24, 0, 0)", "distance_to_the_next_valence_band_eV": 0.09}, "ground_state": {"method": "r²SCAN+rVV10", "program": "dft", "energy_above_hull_meV_per_atom": 32, "magnetic_order": "none"}, "notes_on_the_results": {"notes": ["Holes, whose edge lies at a point near k = (0.24, 0, 0): 0.66 mₑ along b, 0.85 along a and over 140 normal to the ab plane, with a harmonic mean of 1.11. Their density-of-states mass, with all bands and valleys, is 3.77 mₑ. At the edge's own wavevector, the next band lies 0.42 eV lower. Among the states within 0.1 eV of the edge, that vertical distance falls to about 0.09 eV."]}, "run_times": {"this_property": ["r²SCAN+rVV10 single point with band energies, 5 runs (9 atoms, 48 k-points): from 6 s (bands at 126 k-points) to 13 s (bands at 281 k-points) on 16 vCPUs (Intel Xeon), summing to 51 s.", "r²SCAN+rVV10 single point with band energies (9 atoms, 48 k-points, bands at 1 k-point): 8 s on 4 vCPUs (Intel Xeon).", "BoltzTraP2, band interpolation and Boltzmann transport (9 atoms, 4 bands, 625 irreducible k-points): 9 s on 4 vCPUs (Intel Xeon).", "Together these used 15 vCPU-minutes."]}}